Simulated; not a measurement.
{"formula": "ScNiBi", "space_group": "F-43m", "property": "point defect", "of": {"defect": "interstitial H"}, "method": {"name": "r²SCAN supercell at one k-point, searched from several starting structures in PBEsol, corrected for its size, and set against HSE06's band edges", "program": "VASP 6.6.1, with our DFT code for the band edges and the permittivity, and pydefect 0.10.1 for the correction", "known_error": "Hydrogen's levels were 0.07 eV from measured ones on average in eight semiconductors; formation energies were 0.5 eV off for Schottky and Frenkel pairs, nearly all in halides, and a like calculation of neutral oxygen vacancies was 0.8 eV off."}, "notes": ["Charges from +1 to −1 were calculated, in a supercell of 48 atoms whose images lie 10.8 Å apart. There, at one mean-value k-point, away from Γ, VASP relaxed eleven defect structures with PBEsol, and then, with r²SCAN, the best at each charge that the defect held. A relaxation stops, often at its first step in the second functional, once it is predicted to gain under 4 meV more in the first or 8 meV in the second, and that gain is counted. One that runs out of steps may have up to 50 meV left. The size correction (after Kumagai and Oba) uses a static permittivity of 24.", "H₂ is taken as no richer than at 1000 K and 1 bar, and all else is at 0 K.", "The remaining notes are on the crystal's structure and ground state.", "Without spin–orbit coupling, the gap in r²SCAN of a compound of Pb, Bi or Po can be far wider than the real one, as it is in PbTe and Bi₂Te₃."], "caution": "Some of these results are doubtful; see the notes after them.", "values": {"host_band_gap_eV": 0.26, "stable_charges": [1, -1], "further_charges_may_be_stable": true, "transition_levels": [{"charges": "+1/-1", "above_valence_band_eV": 0.2, "below_conduction_band_eV": 0.06}], "formation_energy_with_fermi_level_at_valence_band_top_eV": {"+1": 1.47, "-1": 1.88}, "formation_energy_with_fermi_level_in_mid_gap_eV": 1.6, "growth_for_these_energies": {"favours_the_defect": "most", "chemical_potentials_from_elements_at_0_K_eV": {"H": -0.71}, "in_equilibrium_with": ["H₂ gas at 1000 K and 1 bar"]}}, "structure": {"cell": {"a": 6.21}, "sites": [["Sc", "4a", 0, 0, 0], ["Ni", "4c", 0.25, 0.25, 0.25], ["Bi", "4b", 0.5, 0.5, 0.5]], "relaxed_in": "r²SCAN", "starting_structure": "a calculated one from the Materials Project"}, "ground_state": {"method": "r²SCAN", "program": "our DFT code", "energy_above_hull_meV_per_atom": 0, "magnetic_order": "none"}, "notes_on_the_results": {"notes": ["Aligned by the mean electrostatic potential, HSE06's valence-band top lies 0.02 eV below r²SCAN's, and its conduction-band bottom 0.01 eV below r²SCAN's, whose gap is 0.25 eV with the supercell's settings. These values leave out spin–orbit coupling, which narrows the ground state's gap by 0.05 eV. Unless it is said below, a deep level stays put while those edges move, so its depth changes by that edge's shift.", "The level (+1/−1) takes more than one electron at once, but there the charge 0 lies 0.04 eV higher by a hydrogen-like estimate, so near that a negative U isn't shown.", "At a charge of +1, it has 1 Ni at 1.51 Å. At a charge of −1, it has 4 Sc at 2.42 to 2.53 Å and 4 Bi at 2.75 to 2.82 Å.", "The level (+1/−1) lies so near the conduction-band bottom that the charge −1 may not be stable. Only its likeliest places were calculated, so a lower one may have been missed. Only the nearest neighbours are listed, so longer bonds may be left out."]}, "run_times": {"this_property": ["Our DFT code, r²SCAN single point (3 atoms, 6×6×6 k-mesh): 5 s on 4 vCPUs (AMD EPYC).", "Our DFT code, HSE06 single point with band energies (3 atoms, 6×6×6 k-mesh, bands at 1 k-point): 13 s on 16 vCPUs (AMD EPYC).", "Our DFT code, r²SCAN single point with band energies (3 atoms, 7×7×7 k-mesh, bands at 4 k-points): 6 s on 4 vCPUs (AMD EPYC).", "Our DFT code, r²SCAN DFPT Γ-point phonons, permittivity and Born charges with their ground state (3 atoms, 7×7×7 k-mesh, further k-points of its own for the field's response): 20 s on 4 vCPUs (AMD EPYC).", "pydefect, finite-size charge corrections, 11 runs: 2 to 3 s each on 4 vCPUs (AMD EPYC), summing to 23 s.", "Its runs, timed or not, include those on the perfect crystal, and any on an element, but not those behind its hull of competing phases."]}}